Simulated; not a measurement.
{"formula": "TlCdGeBr5", "space_group": "C2/c", "property": "orbital make-up of the electronic states", "method": {"name": "r²SCAN+rVV10, with Löwdin's projections of the states", "program": "our DFT code", "known_error": "In our tests on 61 crystals, our DFT code and VASP agreed within 0.05 eV on a centre and 1 point on a share nine times in ten, but another choice of orbitals often changes a share by 10 to 60% of itself, and typically moves a centre by 0.1 eV, or by 0.3 for an early metal's d and 0.7 for a metal's p."}, "notes": ["Our DFT code projects the states on free atoms' orbitals, made orthogonal by Löwdin's method, and our own script averages over energy, so counts and shares are approximate.", "A shell's centre is the mean energy of the middle 80% of its filled states, over all its element's atoms, and its marks are the means around their 10% and 90% points. Its count includes its share of the bonds, so a formally empty shell has one too.", "In our tests against measurement (in arXiv:1505.05245 and arXiv:2007.11150), r²SCAN put the d states of Zn and Cd 1.6 to 3.2 eV too high.", "Energies are from the valence-band top, and states are counted down to −17 eV. A shell may have gaps between its marks, so its centre is a mean and needn't be a level. Weight in a distant band can pull a mark far out, and the centre too.", "The shares of the highest filled and the lowest empty state are means over any states that are degenerate with them. Those within 0.3 eV can differ, since a flatter band nearby can outweigh that state.", "The rest of the states lies in shells that aren't named, such as most elements' outer s, or in no orbital, as between the atoms. At the lowest empty state it is so large that the named shells are a poor description. Most metals' empty p shells aren't projected on, so their neighbours' counts and shares take in part of that weight.", "These states are calculated without spin–orbit coupling, which would split Br 4p and Tl 6p.", "The remaining notes are on the crystal's structure and ground state.", "Without spin–orbit coupling, the gap in r²SCAN+rVV10 of a halide of Tl or Pb is typically about 10% too narrow."], "structure": {"cell": {"a": 9.18, "b": 12.277, "c": 10.069, "beta": 111.6}, "sites": [["Tl", "4e", 0, 0.3468, 0.25], ["Cd", "4e", 0, 0.6789, 0.25], ["Ge", "4a", 0, 0, 0], ["Br", "4e", 0, 0.0833, 0.25], ["Br", "8f", 0.1262, 0.2065, 0.6041], ["Br", "8f", 0.1897, 0.4348, 0.9641]], "relaxed_in": "r²SCAN+rVV10", "starting_structure": "a calculated one from the Alexandria database"}, "values": {"filled_shells": {"Tl 6s": {"electrons_per_atom": 2.0, "centre_eV": -4.0, "lower_mark_eV": -5.0, "upper_mark_eV": -1.1}, "Tl 6p": {"electrons_per_atom": 0.8, "centre_eV": null, "lower_mark_eV": null, "upper_mark_eV": -1.8}, "Cd 4d": {"electrons_per_atom": 10.0, "centre_eV": -8.14, "lower_mark_eV": -8.3, "upper_mark_eV": -7.8}, "Ge 4s": {"electrons_per_atom": 2.0, "centre_eV": -6.24, "lower_mark_eV": -9.4, "upper_mark_eV": -0.4}, "Ge 4p": {"electrons_per_atom": 1.6, "centre_eV": null, "lower_mark_eV": null, "upper_mark_eV": -2.3}, "Br 4p": {"electrons_per_atom": 5.4, "centre_eV": -2.29, "lower_mark_eV": -4.3, "upper_mark_eV": -1.1}}, "shares_within_0.3_eV_of_the_valence_band_top_percent": {"Br 4p": 70, "Ge 4s": 26, "Ge 4p": 1, "Tl 6p": 1, "the rest": 2}, "shares_within_0.3_eV_of_the_conduction_band_bottom_percent": {"Ge 4p": 39, "Br 4p": 16, "Tl 6p": 11, "the rest": 34}, "shares_of_the_highest_filled_state_percent": {"Br 4p": 71, "Ge 4s": 27, "the rest": 2}, "shares_of_the_lowest_empty_state_percent": {"Ge 4p": 42, "Br 4p": 15, "Tl 6p": 1, "the rest": 42}}, "ground_state": {"method": "r²SCAN+rVV10", "program": "our DFT code", "energy_above_hull_meV_per_atom": 79, "magnetic_order": "none"}, "notes_on_the_results": {"notes": ["Part of Tl 6p lies far down, among the s bands, which pull its lower mark down to −14.8 eV, and can pull its centre too, which comes out at −4.79 eV, so neither is given as a value.", "Part of Ge 4p lies far down, among the s bands, which pull its lower mark down to −14.3 eV, and can pull its centre too, which comes out at −4.52 eV, so neither is given as a value."]}, "run_times": {"this_property": ["Our DFT code, r²SCAN+rVV10 single point with density of states (16 atoms, 48 k-points, 384-point k-mesh for the density of states): 63 s on 16 vCPUs (Intel Xeon)."]}}